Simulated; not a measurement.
{"formula": "V4FeRu3", "space_group": "Pmmm", "property": "orbital make-up of the electronic states", "method": {"name": "r²SCAN, with Löwdin's projections of the states", "program": "our DFT code", "known_error": "In our tests on 61 crystals, our DFT code and VASP agreed within 0.05 eV on a centre and 1 point on a share nine times in ten, but another choice of orbitals often changes a share by 10 to 60% of itself, and typically moves a centre by 0.1 eV, or by 0.3 for an early metal's d and 0.7 for a metal's p."}, "notes": ["Our DFT code projects the states on free atoms' orbitals, made orthogonal by Löwdin's method, and our own script averages over energy, so counts and shares are approximate.", "A shell's centre is the mean energy of the middle 80% of its filled states, over all its element's atoms, and its marks are the means around their 10% and 90% points. Its count includes its share of the bonds, so a formally empty shell has one too.", "Energies are from the Fermi level, and states are counted down to −12 eV, or −17 for V 3d. A shell may have gaps between its marks, so its centre is a mean and needn't be a level. Weight in a distant band can pull a mark far out, and the centre too.", "Densities of states are of both spins, and are converged to about 5%, except beside narrow peaks and in dips. Those at the Fermi level are averaged over about 0.1 eV, so beside a steep edge they take in its tail.", "The rest of the states lies in shells that aren't named, such as most elements' outer s, or in no orbital, as between the atoms. Most metals' empty p shells aren't projected on, so their neighbours' counts and shares take in part of that weight.", "The remaining notes are on the crystal's structure and ground state.", "r²SCAN puts the magnetic metals Cr, Fe and Co too low in energy beside many of their compounds, so one that has been made can seem unstable, most of all where that element is among its competing phases.", "r²SCAN can give a metal moments that are too large, or that the real one lacks, and can choose the wrong order."], "values": {"filled_shells": {"V 3d": {"electrons_per_atom": 3.8, "centre_eV": -2.57, "lower_mark_eV": -4.9, "upper_mark_eV": -0.4}, "Fe 3d": {"electrons_per_atom": 6.7, "centre_eV": -2.82, "lower_mark_eV": -4.5, "upper_mark_eV": -1.0}, "Ru 4d": {"electrons_per_atom": 7.3, "centre_eV": -3.6, "lower_mark_eV": -5.2, "upper_mark_eV": -1.8}}, "states_at_the_fermi_level_per_eV_per_atom": 0.98, "mean_states_per_eV_per_atom_in_ranges_from_the_fermi_level": {"−1.5 to 0 eV": 0.66, "−0.3 to 0 eV": 0.82, "0 to 0.3 eV": 1.1, "0 to 1.5 eV": 1.66}, "shares_at_the_fermi_level_percent": {"V 3d": 69, "Ru 4d": 19, "Fe 3d": 5, "the rest": 7}, "states_at_the_fermi_level_per_eV_per_atom_of_its_element": {"V 3d": 1.35, "Fe 3d": 0.43, "Ru 4d": 0.5}}, "structure": {"cell": {"a": 2.972, "b": 4.218, "c": 8.399}, "sites": [["V", "1a", 0, 0, 0], ["V", "1c", 0, 0, 0.5], ["V", "2r", 0, 0.5, 0.2416], ["Fe", "1f", 0.5, 0.5, 0], ["Ru", "1h", 0.5, 0.5, 0.5], ["Ru", "2s", 0.5, 0, 0.2487]], "relaxed_in": "r²SCAN", "starting_structure": "a calculated one from the Alexandria database"}, "ground_state": {"method": "r²SCAN", "program": "our DFT code", "energy_above_hull_meV_per_atom": 57, "magnetic_order": "ferrimagnetic"}, "notes_on_the_results": {"notes": ["Within 1.5 eV of the Fermi level the density of states, per eV and atom and averaged over about 0.1 eV, is highest (2.28) at +0.75 eV. Within 1.5 eV of the Fermi level it is lowest (0.48) at −1.00 eV."]}, "run_times": {"this_property": ["Our DFT code, r²SCAN single point with density of states (8 atoms, 540 k-points, 2,816-point k-mesh for the density of states, spin-polarised): 98 s on 16 vCPUs (Intel Xeon)."]}}